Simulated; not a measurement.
{"property": "core-level binding energies and their shifts (XPS)", "surface": "amorphous HfO₂ with 6.7 OH per nm²", "species": "HF (hydrogen fluoride), adsorbed whole. Its H is bonded to 1 O of the surface. It donates 1 hydrogen bond and accepts 1 hydrogen bond.", "structure_from": "r²SCAN+rVV10 in our DFT code relaxed it, after a search with a learned potential. It's the lowest structure found in which the adsorbate stays whole, but the search also met a lower product of a reaction. In that functional it lies at -0.97 eV from the clean slab and the free adsorbate.", "series": ["Core levels after adsorption of the hydrides of C, N, O and F on amorphous HfO₂ with 6.7 OH per nm², changing the element", "Core levels after adsorption of the hydrogen halides on amorphous HfO₂ with 6.7 OH per nm², changing the halogen", "Core levels after adsorption of fluorinating gases on amorphous HfO₂ with 6.7 OH per nm², changing the gas", "Core levels after adsorption of HF on hydroxylated amorphous oxides, changing the oxide", "Core levels after adsorption of HF on hydroxylated HfO₂, changing its form and face", "Core levels after adsorption of HF on amorphous HfO₂, changing how the surface is ended"], "slab": "The slab was cut from a glass that the learned potential PET-MAD-S 1.6 quenched from the melt, and that r²SCAN+rVV10 relaxed to zero stress. Its lower part is held, and carries three split water molecules. That potential placed the water, and annealed the slab, and r²SCAN+rVV10 then chose among several forms. Here its cell has 63 O, 28 Hf, 15 H and F in all, on 1.19 nm², which makes 0.84 of the added species per nm². This is one patch of 1.2 nm² of one glass, whose sites differ from each other and from other patches'.", "definition": "A binding energy is the energy that takes one electron out of that atom's core shell, with the other electrons relaxed and the nuclei held, as in the main line of an X-ray photoelectron spectrum (XPS). It counts from the clean face's vacuum level, with the substrate's own lines held where they are on the clean face, as spectra are aligned in practice. A measured spectrum counts from the sample's Fermi level, and so lies several eV lower, so it's the distances between the lines here, the substrate's included, that compare with one. A shift is this line less the other, so that a positive one is a higher binding energy. Its initial-state part is the change in the depth of the shell's Kohn–Sham level without a hole, and its final-state part is the rest, which is negative where the hole is better screened. Satellites, multiplets and vibrations are left out.", "method": "Plane-wave PAW DFT in VASP 6.6.1, in r²SCAN, HSE06 and PBEsol, all on that one structure, with a cutoff of 450 eV, real-space projectors, Gaussian smearing of 0.05 eV, the Γ point, and the Coulomb kernel cut off across the vacuum. The PAW files are O, Hf_sv_GW, H and F. Each energy is the difference of two self-consistent total energies, with and without the hole (ΔSCF). The hole is spherical and has no spin, and the rest of the core is frozen. The runs have no spin. The electron leaves the slab. Our own classical correction turns the thin slab, with a hole in every cell, into a thick solid with one hole. It treats the hole as a charge in a layered dielectric (after Komsa and Pasquarello, Phys. Rev. Lett. 110, 095505, 2013), whose permittivity is the slab's own answer to a field in r²SCAN. With a hole the bands' fillings are held, with few or no empty bands, so VASP's warnings of too few bands and of their order are expected. The energy is minimised until a step gains under 3 meV, or for at most 16 steps (twice, if those still gain over 30), in PBEsol from the ground state's orbitals, and then in each other functional from the last one's. That aims at the state which grows out of the ground state, though where the hole pulls an empty level down, electrons can drift into it. Charges are Bader's, from critic2, and count the hole's own. They're only a rough guide to a shift, since a hole makes its atom's basin swell, and the border between two atoms of one element moves easily. So a species' gain of Bader electrons overstates what the hole draws from the slab, most of all where its atom is bonded to the surface. A bond here is a distance within about 0.4 Å of the sum of two covalent radii.", "scale": "The calculation gives only differences, so each functional is made to match one measured line of each element, which no shift depends on: F 1s at 694.31 eV in HF gas (as given by Beach, 1985); O 1s at 539.9 eV in H2O gas (as given by Ozaki et al., 2016); Hf 4f7/2 at 14.2 eV from the Fermi level in hafnium (as given by the X-Ray Data Booklet), with HSE06 made to match r²SCAN on HfCl4 gas instead. ", "known_errors": "Our lab check was on OH, water and small molecules on oxides, half of them on TiO₂. r²SCAN missed 14 measured shifts between two lines of one element in one sample by 0.30 eV on average, or 11% of their mean size (HSE06 by 0.31 eV and PBEsol by 0.29 eV), and by 1.1 at most, and had the right sign in 14 of the 14 of 0.2 eV or more. It missed 4 distances between lines of unlike elements by 0.34 eV on average, or 0.16% (HSE06 by 0.26 eV and PBEsol by 0.53 eV), and by 0.5 at most. That met our own marks. It had no case like this one, with such a species on this sort of substrate, so these values' errors may be larger. The scale of Hf is set in a metallic crystal, and carries over to other materials less well. On such scales r²SCAN's binding energies of gases were off from measurements by -0.1 to +0.1 eV for Sn, -1.2 to -0.3 eV for Ti, -1.1 to -0.3 eV for Cr, +0.3 to +0.4 eV for Fe and +0.2 to +0.9 eV for Co (at most 0.3%), and no other element was tested. A distance between such a line and another element's has that error too, and shifts between like compounds should be surer. On the molecules by which we chose the PAW files, r²SCAN's shifts differed on average from those of all-electron PySCF, whose whole core relaxes, by 0.03 eV for F (3%; 8 molecules; 0.01 eV in the final-state part alone), 0.03 eV for O (2%; 8 molecules; 0.05 eV in the final-state part alone) and 0.04 eV for Hf (2%; 3 molecules; 0.25 eV in the final-state part alone). In tests on a few insulators and semiconductors, a line moved by 0.03 eV on average and 0.16 at most with the holes twice as far apart, at the same coverage (21 holes, in PBEsol); by 0.03 eV on average and 0.10 at most with a thicker slab (9 holes, in PBEsol); by 0.01 eV on average and 0.08 at most with a finer k-mesh (15 holes, in PBEsol); by 0.03 eV on average and 0.13 at most with a cutoff of 600 eV and exact projectors (9 holes, in r²SCAN). Between our thin slabs of one compound, the distance of the substrate's own lines from each other varies by up to about 0.4 eV (0.7 in SrTiO₃). No shift of a surface species from a free molecule was checked against measurements, and such a one also has the error of the face's vacuum level. The lines are for this coverage, and include the field of the species in the other cells. In three PBEsol tests outside metals, a quarter of the coverage moved a line by 0.14 to 0.37 eV, or 14 to 27% of the species' change to the vacuum level. A line also depends on its structure: bonds 0.02 Å shorter moved one molecule's Hf 4f by 0.22 eV.", "doubts_on_the_structure": ["It counts as whole, but has 1 F–H bond stretched by over 18%, and so has gone part of the way to a reaction."], "substrate": {"about": "Its own lines are of a hole on one atom near the clean slab's middle, which is only 6 Å under its outermost atoms, moved by their initial-state shifts to the mean of that element's atoms there.", "binding_energy_eV": {"Hf 4f7/2": {"r²SCAN": 20.53, "HSE06": 20.5, "PBEsol": 20.19}, "O 1s": {"r²SCAN": 534.35, "HSE06": 534.35, "PBEsol": 534.51}}, "standard_deviation_of_those_atoms'_levels_in_r²SCAN_eV": {"Hf": 0.2, "O": 0.3}, "electronic_permittivity_in_the_slab's_middle_in_r²SCAN": 4.4, "change_of_the_vacuum_level_from_the_clean_face's_in_r²SCAN_eV": 0.35}, "lines": [{"line": "F 1s", "atom": "F1", "which_is": "F in HF, bonded to H", "atoms_like_it_with_itself": 1, "bond_lengths_ang": {"H": [1.09]}, "hydrogen_bonds": ["accepted from O, 1.50 Å from the H"], "height_over_the_clean_face's_outermost_heavy_atom_ang": 0.0, "binding_energy_eV": {"r²SCAN": 689.26, "HSE06": 689.19, "PBEsol": 689.28}, "shifts": [{"from": "free HF's F bonded to H", "eV": {"r²SCAN": -5.05, "HSE06": -5.12, "PBEsol": -5.03}, "initial-state_part_in_r²SCAN_eV": -2.22, "final-state_part_in_r²SCAN_eV": -2.83}], "in_r²SCAN": {"bader_charge_without_and_with_the_hole_e": [-0.8, 0.01], "species'_gain_of_bader_electrons_with_the_hole": 0.19, "correction_for_the_hole's_images_already_included_eV": 2.81}}, {"line": "O 1s", "atom": "O2", "which_is": "surface O bonded to 2 H and Hf", "atoms_like_it_with_itself": 1, "bond_lengths_ang": {"H": [0.98, 1.25], "Hf": [2.05]}, "hydrogen_bonds": ["donated to O, 1.82 Å from the H"], "height_over_the_clean_face's_outermost_heavy_atom_ang": -1.2, "binding_energy_eV": {"r²SCAN": 536.03, "HSE06": 536.01, "PBEsol": 536.03}, "shifts": [{"from": "the substrate's own line", "eV": {"r²SCAN": 1.69, "HSE06": 1.66, "PBEsol": 1.52}, "initial-state_part_in_r²SCAN_eV": 0.44, "final-state_part_in_r²SCAN_eV": 1.25}], "in_r²SCAN": {"bader_charge_without_and_with_the_hole_e": [-1.36, -0.81], "correction_for_the_hole's_images_already_included_eV": 2.62}}], "agreement_of_the_functionals": {"shifts_whose_sign_they_agree_on": 2, "shifts_whose_sign_they_disagree_on": 0, "their_mean_span": "0.13 eV, or 4% of the shifts' mean size"}, "clean_face's_top_atoms'_binding_energies_in_r²SCAN_eV": ["O bonded to H and 2 Hf, 2.6 Å deep: 535.39", "O bonded to H and 2 Hf, 1.3 Å deep: 536.52", "O bonded to H and Hf, 1.5 Å deep: 535.20", "O bonded to 3 Hf, 3.4 Å deep: 534.43", "O bonded to 4 Hf, 3.5 Å deep: 533.94", "O bonded to 4 Hf, 3.2 Å deep: 534.44"], "structure": {"about": "In Å, with z along the outward normal. The atoms with lines are numbered, and the rest of the species and the slab's nearest atoms follow.", "cell_ang": [[11.045, 0.0, 0.0], [-0.301, 10.819, 0.0], [0.0, 0.0, 24.0]], "atoms": ["F1 0.00 0.00 0.00", "O2 -0.14 -2.01 -1.18", "H -0.04 -0.94 -0.54", "H -0.82 -2.56 -0.72", "H -0.57 1.04 -0.93", "Hf 0.42 -2.60 -3.06", "O -0.74 1.73 -1.64", "O -1.21 -3.87 -2.66", "O -2.05 -3.69 0.00", "O 0.84 -0.51 -3.53", "O 2.44 -2.41 -2.82", "H -1.55 -4.12 0.69", "H -1.31 -4.31 -3.58"]}, "run_times": ["the ground state of a slab in VASP, in PBEsol and then r²SCAN and then HSE06, with its answer to a field (107 atoms): 2,158 s on 16 vCPUs (AMD EPYC).", "a core hole of a slab in VASP, in PBEsol and then r²SCAN and then HSE06, 2 runs (107 atoms): 1,177 to 1,605 s each on 16 vCPUs (AMD EPYC)."]}